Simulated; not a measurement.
{"formula": "V4MoFe3", "space_group": "Pmmm", "property": "magnetic ground state among collinear orders", "method": {"name": "r²SCAN", "program": "dft", "known_error": "On metals of V to Ni other than oxides and halides in our tests, it told rightly whether a magnet has a net moment or is an antiferromagnet in 82 of 96, made strong magnets' net moments 14% too large on average, and gave moments to 13 of 22 that have no magnetic order. Its competing phases and elements may have used any of our builds. Put on one zero, their energies agreed within 0.13 meV per atom in nine of ten, but about one magnetic run in fifty ended in another state."}, "notes": ["The moments are spins alone, and a site's is that within a sphere whose radius is about 0.4 of its atom's shortest bond.", "A label such as V1 counts that element's sites, in the structure's order.", "The polarisation is averaged over about 0.1 eV.", "Moments that are too large can reverse the polarisation's sign, as they do in iron.", "r²SCAN puts the magnetic metals Cr, Fe and Co too low in energy beside many of their compounds, so one that has been made can seem unstable, most of all where that element is among its competing phases.", "In our tests r²SCAN made most magnetic metals' net moments too large, a few by over half. A weak moment can be several times too large, and even a large one may not be real."], "caution": "Some of these results are doubtful; see the notes after them.", "values": {"magnetic_order": "ferrimagnetic", "kind_of_order_is_decided_in_this_method": true, "net_moment_μB_per_formula_unit": 2.28, "magnetisation_T": 0.25, "site_moments_μB": {"V1": -0.81, "V2": -1.48, "V3": -1.12, "Mo": 0.47, "Fe1": 2.52, "Fe2": 2.49}, "spin_polarisation_at_fermi_level_percent": 21, "list_of_orders": [{"order": "the ground state's order (spins opposed in all of the Fe1–V3 pairs at 2.54 Å, all of the Fe2–V2 pairs at 2.55 Å, all of the Fe1–V2 pairs at 2.57 Å, none of the Fe1–Fe2 pairs at 2.94 Å, none of the Fe1–Fe1 pairs at 2.99 Å and none of the Fe2–Fe2 pairs at 4.25 Å)", "energy_meV_per_magnetic_atom": 0}, {"order": "spins opposed in none of the Fe1–V3 pairs at 2.54 Å, all of the Fe2–V2 pairs at 2.55 Å, none of the Fe1–V2 pairs at 2.57 Å, all of the Fe1–Fe2 pairs at 2.94 Å, none of the Fe1–Fe1 pairs at 2.99 Å and none of the Fe2–Fe2 pairs at 4.25 Å (0.7 μB on V and 1.4 to 2.3 μB on Fe)", "energy_meV_per_magnetic_atom": 79}, {"order": "spins opposed in half of the Fe1–V3 pairs at 2.54 Å, half of the Fe2–V2 pairs at 2.55 Å, all of the Fe1–V2 pairs at 2.57 Å, half of the Fe1–Fe2 pairs at 2.94 Å, none of the Fe1–Fe1 pairs at 2.99 Å and all of the Fe2–Fe2 pairs at 4.25 Å (0.2 to 1.0 μB on V)", "energy_meV_per_magnetic_atom": 79}]}, "structure": {"cell": {"a": 2.992, "b": 4.186, "c": 8.379}, "sites": [["V", "1a", 0, 0, 0], ["V", "1c", 0, 0, 0.5], ["V", "2r", 0, 0.5, 0.2549], ["Mo", "1f", 0.5, 0.5, 0], ["Fe", "1h", 0.5, 0.5, 0.5], ["Fe", "2s", 0.5, 0, 0.2535]], "relaxed_in": "r²SCAN", "starting_structure": "a calculated one from the Alexandria database"}, "ground_state": {"method": "r²SCAN", "program": "dft", "energy_above_hull_meV_per_atom": 53}, "notes_on_the_results": {"notes": ["By their coarse meshes of k-points, the list's energies can be several meV off.", "Spins are opposed in all of the Fe1–V3 pairs at 2.54 Å and in all of the Fe2–V2 pairs at 2.55 Å.", "This is the lowest state found from 59 collinear starts. The list's distances and energies, per V or Fe atom, are from rougher runs with fewer k-points, on the structure relaxed from parallel spins. Some spins of a parallel start turned over by themselves, so there is no relaxed parallel state to compare with. The list leaves out further states, from +83 up."]}}